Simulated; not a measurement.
{"formula": "Au", "space_group": "Fm-3m", "property": "the elastic constants, and the bulk, shear and Young's moduli", "method": {"name": "small strains, starting from the crystal as relaxed in MS2", "program": "VASP 6.6.1", "run_in": "MS2", "as_run": ["VASP strained the relaxed crystal, in MS2."], "in_general": "The cell is strained slightly along each independent direction, its atoms are relaxed, and the elastic constants are read from the stresses, in the ground state's own method and magnetic order. The moduli are Hill's means for a dense polycrystal at 0 K. They say how a perfect crystal gives at first, and nothing of when it yields or breaks. Our DFT code, VASP or ABINIT gives the forces and stresses, and our own scripts fit the constants to them. Outside our DFT code they also relax the atoms, and they correct VASP's stress for its cutoff."}, "notes": ["VASP strained the relaxed crystal, in MS2."], "values": {"bulk_modulus_in_GPa": 177, "shear_modulus_in_GPa": 25, "Young's_modulus_in_GPa": 73}, "structure": {"cell": {"a": 4.076}, "sites": [["Au", "4a", 0, 0, 0]], "relaxed_in": "MS2", "starting_structure": "a measured one from the Crystallography Open Database"}, "notes_on_the_results": {"notes": ["Elastic constants in GPa (atoms relaxed under strains of about 2%): C₁₁ = 196, C₁₂ = 168, C₄₄ = 37.9.", "A polycrystal, by Hill's mean: bulk modulus 177 GPa, shear modulus 25.4 GPa, Young's modulus 72.6 GPa, Poisson's ratio 0.43."]}, "run_times": {"this_calculation": ["The learned potential PET-OMat, finite-difference Hessian to precondition DFT's relaxation, 2 runs (1 atom): 1 s each on 4 vCPUs (AMD EPYC).", "VASP, MS2 relaxation in a fixed cell for the elastic constants, 2 runs (1 atom, 28×28×28 k-mesh, 1 step): 2.8 to 3.6 min each on 16 vCPUs (AMD EPYC).", "Together these used 1.7 vCPU-hours."]}}